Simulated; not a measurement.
{"formula": "Sc2Mo3Si4", "space_group": "Pnma", "property": "surface energy and work function", "of": {"face": "(1 0 0)", "termination": "half a plane of Sc, with Si at 0.19 Å, Mo3Si2 at 1.07 Å, Si at 1.29 Å, Si at 1.93 Å, Mo3Si2 at 2.16 Å, Si at 3.03 Å, 4 Sc at 3.25 Å and Si at 3.46 Å beneath it as cut"}, "method": {"name": "r²SCAN on a slab", "program": "dft", "known_error": "In our r²SCAN tests, work functions were 0.2 eV too low on average and up to 0.7 (37 faces of 16 crystals), and five elements' mean surface energies within 21% of measurement; compounds' are untested."}, "notes": ["The surface stress is rough: in our test on one face of a metal, it went from 0.8 to 1.9 N/m with the mesh and the thickness.", "The cut leaves half of one plane on each side, and a face that ends in a whole plane can have very different values.", "The cut breaks 14.0 Mo–Si (2.51 to 2.56 Å), 14.0 Sc–Si (2.69 to 2.86 Å), 9.4 Sc–Mo (3.17 to 3.49 Å), 7.0 Sc–Sc (3.29 to 3.45 Å), 4.7 Mo–Mo (2.96 Å) and 2.3 Si–Si (2.48 Å) bonds per nm², for the two new faces together.", "The slab is bare and stoichiometric. A learned potential (PET-OMat) chose its cut and starting positions, from which r²SCAN relaxed it. A reconstruction may have been missed, and no other thickness was tried."], "caution": "The crystal's structure or ground state is in some doubt; see the notes after the results.", "values": {"surface_energy_J_per_m2": 2.29, "work_function_eV": 3.64, "tensile_surface_stress_averaged_over_directions_N_per_m": 2.4, "outer_atoms_move_out_from_slab_middle_A": {"Sc": -0.15}}, "structure": {"cell": {"a": 6.539, "b": 12.628, "c": 6.774}, "sites": [["Sc", "8d", 0.0032, 0.0929, 0.1697], ["Mo", "4c", 0.1651, 0.25, 0.4943], ["Mo", "8d", 0.1708, 0.6236, 0.3334], ["Si", "4c", 0.0329, 0.25, 0.8749], ["Si", "4c", 0.299, 0.25, 0.1383], ["Si", "8d", 0.1642, 0.0449, 0.5372]], "relaxed_in": "r²SCAN", "starting_structure": "a calculated one from the Materials Project", "slab": {"atoms": 72, "thickness_A": 13.1, "surface_cell": {"a": 6.77, "b": 12.63, "gamma": 90.0}}}, "ground_state": {"method": "r²SCAN", "program": "dft", "energy_above_hull_meV_per_atom": 0, "magnetic_order": "none"}, "notes_on_the_results": {"notes": ["Another cut of this face gives 2.35 J/m², as the mean of its two sides.", "The remaining notes are on the crystal's structure and ground state.", "Learned potentials relaxed some other structures of this formula and put them higher, and DFT didn't calculate them, so one may still be lower."]}, "run_times": {"this_property": ["The learned potential PET-OMat, first guess at the structure, which DFT may not use (36 atoms): 11 s on 4 vCPUs (AMD EPYC).", "The learned potential PET-OMat, screening and relaxations of candidate slabs, 4 runs: from 57 s (at most 112 atoms, 1 face) to 4.8 min (at most 112 atoms, 12 faces) on 16 vCPUs (AMD EPYC), summing to 9.8 min.", "r²SCAN relaxation in a fixed cell, 4 runs (cell with vacuum): from 36 s (36 atoms, 36 k-points, 5 steps) to 2.5 min (72 atoms, 18 k-points, 7 steps) on 16 vCPUs (AMD EPYC), summing to 5.6 min.", "r²SCAN single point, 7 runs: from 26 s (36 atoms, 72 k-points, cell with vacuum) to 1.8 min (72 atoms, 40 k-points, cell with vacuum) on 16 vCPUs (AMD EPYC), summing to 6.9 min.", "Together these used 5.9 vCPU-hours.", "These runs were for 4 cuts of its faces together."]}}